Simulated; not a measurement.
{"formula": "NaGaTeO5", "space_group": "C2/c", "property": "effective masses", "method": {"name": "r²SCAN without spin–orbit coupling or phonons, as the bare bands' conductivity masses, averaged over each edge's carriers at 300 K", "program": "The DFT code and BoltzTraP2 26.3.1", "known_error": "In our tests against HSE06 with spin–orbit coupling, r²SCAN's mean masses were 8% off for the electrons of 12 semiconductors and 13% off for the holes of nine, which were mostly too light."}, "notes": ["A carrier's mass is the harmonic mean over directions.", "The distance to the next band is the least at one k-point, among the states within 0.1 eV of the edge.", "The remaining notes are on the crystal's structure and ground state.", "The gap in r²SCAN is typically 20 to 30% too narrow, by our tests."], "structure": {"cell": {"a": 6.675, "b": 8.992, "c": 7.277, "beta": 114.9}, "sites": [["Na", "4e", 0, 0.3353, 0.25], ["Ga", "4e", 0, 0.6908, 0.25], ["Te", "4a", 0, 0, 0], ["O", "4e", 0, 0.0766, 0.25], ["O", "8f", 0.1095, 0.1922, 0.6075], ["O", "8f", 0.2019, 0.4397, 0.9243]], "relaxed_in": "r²SCAN", "starting_structure": "a calculated one from the Alexandria database"}, "values": {"electron_mass_mₑ": 0.41, "electron_masses_by_direction_mₑ": {"along b": 0.39, "at 16° from the normal to the ab plane": 0.4, "at 16° from a": 0.43}, "electron_density_of_states_mass_mₑ": 0.4, "effective_density_of_conduction_states_at_300_K_per_cm3": 6.3e+18, "conduction_bottom_at": "Γ", "distance_to_the_next_conduction_band_eV": 2.68, "hole_mass_mₑ": 2.5, "hole_masses_by_direction_mₑ": {"at 9° from [101]": 1.6, "along b": 3.0, "at 3° from [10−1]": 3.6}, "hole_density_of_states_mass_mₑ": 2.4, "effective_density_of_valence_states_at_300_K_per_cm3": 9.5e+19, "valence_top_at": "Γ", "distance_to_the_next_valence_band_eV": 0.24}, "ground_state": {"method": "r²SCAN", "program": "dft", "energy_above_hull_meV_per_atom": 0, "magnetic_order": "none"}, "run_times": {"this_property": ["r²SCAN single point with band energies, 5 runs (16 atoms, 48 k-points): from 14 s (bands at 86 k-points) to 19 s (bands at 133 k-points) on 16 vCPUs (Intel Xeon), summing to 84 s.", "BoltzTraP2, band interpolation and Boltzmann transport (16 atoms, 4 bands, 477 irreducible k-points): 5 s on 4 vCPUs (AMD EPYC).", "Together these used 23 vCPU-minutes."]}}